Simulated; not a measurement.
{"formula": "HgCd2Se3", "space_group": "Cc", "property": "point defect", "of": {"defect": "interstitial Cd"}, "method": {"name": "HSE06 supercell at one k-point, with the atoms held where r²SCAN+rVV10 left them after a search in PBEsol, and corrected for its size", "program": "VASP 6.6.1, with our DFT code for the band gap and the permittivities, and pydefect 0.10.1 for the correction", "known_error": "This sort of defect wasn't checked systematically, but donors' levels deeper than 0.1 eV were 0.3 eV from measured ones on average, and anion vacancies' 0.5 eV."}, "notes": ["Only its likeliest places were calculated, so a lower one may have been missed. Only the nearest neighbours are listed, so longer bonds may be left out.", "A shallow level's depth isn't the hybrid's own, since the model takes its mass and permittivity from the study in r²SCAN.", "The remaining notes are on the crystal's structure and ground state.", "With spin–orbit coupling a gap in r²SCAN+rVV10 is usually too narrow, so it needn't be nearer the real one than the gap without."], "caution": "Some of these results are doubtful; see the notes after them.", "values": {"host_band_gap_eV": 0.94, "stable_charges": [2, 1, 0], "further_charges_may_be_stable": true, "transition_levels": [{"charges": "+2/+1", "above_valence_band_eV": 0.91, "below_conduction_band_eV": 0.02, "kind": "shallow donor"}, {"charges": "+1/0", "above_valence_band_eV": 0.94, "below_conduction_band_eV": 0.0, "kind": "shallow donor"}]}, "structure": {"cell": {"a": 7.488, "b": 12.97, "c": 7.495, "beta": 109.52}, "sites": [["Hg", "4a", 0, 0.0839, 0], ["Cd", "4a", 0.0005, 0.25, 0.5007], ["Cd", "4a", 0.4986, 0.083, 0.5007], ["Se", "4a", 0.3732, 0.4159, 0.1234], ["Se", "4a", 0.3744, 0.2486, 0.627], ["Se", "4a", 0.3773, 0.0836, 0.127]], "relaxed_in": "r²SCAN+rVV10", "starting_structure": "a calculated one from the Alexandria database"}, "ground_state": {"method": "r²SCAN+rVV10", "program": "our DFT code", "energy_above_hull_meV_per_atom": 12, "magnetic_order": "none"}, "notes_on_the_results": {"notes": ["Charges from +2 to 0 were calculated, in a supercell of 48 atoms whose images lie 11.4 Å apart. There, at one mean-value k-point, away from Γ, VASP relaxed six defect structures with PBEsol, and then, with r²SCAN+rVV10, the best at each charge that the defect held. A relaxation stops, often at its first step in the second functional, once it is predicted to gain under 4 meV more in the first or 8 meV in the second, and that gain is counted. One that runs out of steps may have up to 50 meV left. The size correction (after Kumagai and Oba) uses a static permittivity of 12.6 to 13.7 by axis, from our DFT code's perturbation theory with r²SCAN. That functional gives this crystal a direct gap of only 0.48 eV, so the permittivity is a rough one, from a coarse k-mesh that avoids the points of high symmetry.", "VASP then ran HSE06 on two of the defect's structures and on the perfect cell, with the atoms held. Those are the states that were stable in r²SCAN or might become so, and the hybrid hasn't tested any other charge. The valence-band top is the perfect cell's highest level, moved by r²SCAN's step from its k-point to the true top, and the gap of 0.9 eV is HSE06's by our DFT code. These values leave out spin–orbit coupling, which narrows the ground state's gap by 0.10 eV.", "As the Fermi level rises through the gap, the defect's charge goes from +2 to +1, then 0. (+2/+1) is shallow: no deeper state of its electron was found, and a hydrogen-like model with a calculated band mass of 0.076 free-electron masses binds it by roughly 0.024 eV. (+1/0) is shallow: no deeper state of its electron was found, and a hydrogen-like model with a calculated band mass of 0.076 free-electron masses binds it by under 0.01 eV. No negative state was found to be stable in the gap.", "Counting from the valence-band top, the study from r²SCAN+rVV10's energies, in the same gap, has (+2/+1) shallow, about 0.024 eV from the conduction-band bottom by a hydrogen-like model; (+1/0) shallow, under 0.01 eV from the conduction-band bottom by a hydrogen-like model.", "At a charge of +2, it has 4 Se at 2.66 to 2.70 Å, 4 Cd at 3.19 to 3.23 Å and 1 Hg at 3.21 Å.", "In HSE06 some of the charge is in a band at a charge of +1, so that state is left out.", "No run was made at a negative charge, since the search stops where PBEsol shows no level of the defect's own for more electrons, so such a state isn't ruled out.", "These further numbers aren't settled. A state at a charge of +1 isn't counted, since some of the charge is in a band. If it is counted, then by HSE06's own states, at +2 and +1, (+2/+1) lies 0.68 eV inside the conduction band. The energy of so spread an electron depends on the cell. At its one k-point, the perfect crystal's lowest empty level lies 1.11 eV above the conduction-band bottom, and the electron gains up to 0.10 eV by exchange with itself.", "The remaining notes are on the crystal's structure and ground state.", "In r²SCAN+rVV10, a gap as narrow as this crystal's is often half the real one, or less."]}, "run_times": {"this_property": ["Our DFT code, r²SCAN single point, 2 runs (12 atoms): 16 s (3×3×3 k-mesh) and 46 s (5×5×5 k-mesh) on 4 vCPUs (AMD EPYC).", "Our DFT code, r²SCAN single point with band energies (12 atoms, 84 k-points, bands at 136 k-points): 34 s on 16 vCPUs (AMD EPYC).", "Our DFT code, r²SCAN single point with band energies, 2 runs (12 atoms): 28 s (63 k-points, bands at 4 k-points) and 34 s (84 k-points, bands at 5 k-points) on 4 vCPUs (AMD EPYC).", "Our DFT code, HSE06 single point (12 atoms, 60 k-points): 2.1 min on 32 vCPUs (AMD EPYC).", "Our DFT code, r²SCAN DFPT permittivity and Born charges with their ground state (12 atoms, 3×3×3 k-mesh): 4.6 min on 16 vCPUs (AMD EPYC).", "Our DFT code, r²SCAN DFPT Γ-point phonons with their ground state (12 atoms, 3×3×3 k-mesh): 34 min on 16 vCPUs (AMD EPYC).", "pydefect, finite-size charge corrections, 7 runs: 2 to 3 s each on 4 vCPUs, summing to 17 s.", "Its runs, timed or not, include those on the perfect crystal, and the semilocal search for the defect's structures."]}}